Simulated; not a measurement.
{"formula": "Th2Se5", "space_group": "Pbcn", "property": "point defect", "of": {"defect": "I on Se's site", "site": ["Se", "4c", 0, 0.7496, 0.25]}, "method": {"name": "HSE06 supercell at one k-point, with the atoms held where r²SCAN left them after a search in PBEsol, and corrected for its size", "program": "VASP 6.6.1, with our DFT code for the band gap and the permittivities, and pydefect 0.10.1 for the correction"}, "notes": ["Charges from +1 to −1 were calculated, in a supercell of 56 atoms whose images lie 11.4 Å apart. There, at one mean-value k-point, away from Γ, VASP relaxed twelve defect structures with PBEsol, and then, with r²SCAN, the best at each charge that the defect held. A relaxation stops, often at its first step in the second functional, once it is predicted to gain under 4 meV more in the first or 8 meV in the second, and that gain is counted. One that runs out of steps may have up to 50 meV left. The size correction (after Kumagai and Oba) uses a static permittivity of 19 to 90 by axis. Of three sites it is on the one that is lowest at a charge of +1, by 0.22 and 0.22 eV in PBEsol. Its other charges were started only there, and on another site its levels may differ.", "Only the nearest neighbours are listed, so longer bonds may be left out.", "A shallow level's depth isn't the hybrid's own, since the model takes its mass and permittivity from the study in r²SCAN."], "caution": "Some of these results are doubtful; see the notes after them.", "structure": {"cell": {"a": 8.029, "b": 10.722, "c": 8.041}, "sites": [["Th", "8d", 0.262, 0.1471, -0.0129], ["Se", "4c", 0, 0.7496, 0.25], ["Se", "8d", 0.11, 0.1021, 0.3596], ["Se", "8d", 0.1325, 0.3927, 0.1162]], "relaxed_in": "r²SCAN", "starting_structure": "a measured one from the Crystallography Open Database"}, "values": {"host_band_gap_eV": 1.36, "stable_charges": [1, 0], "further_charges_may_be_stable": true, "transition_levels": [{"charges": "+1/0", "above_valence_band_eV": 1.36, "below_conduction_band_eV": 0.0, "kind": "shallow donor"}]}, "ground_state": {"method": "r²SCAN", "program": "our DFT code", "energy_above_hull_meV_per_atom": 0, "magnetic_order": "none"}, "notes_on_the_results": {"notes": ["VASP then ran HSE06 on two of the defect's structures and on the perfect cell, with the atoms held. Those are the states that were stable in r²SCAN or might become so, and the hybrid hasn't tested any other charge. The valence-band top is the perfect cell's highest level, moved by r²SCAN's step from its k-point to the true top, and the gap of 1.4 eV is HSE06's by our DFT code. These values leave out spin–orbit coupling, which narrows the ground state's gap by 0.03 eV.", "As the Fermi level rises through the gap, the defect's charge goes from +1 to 0. (+1/0) is shallow: no deeper state of its electron was found, and a hydrogen-like model with a calculated band mass of 0.25 free-electron masses binds it by under 0.01 eV. No negative state was found to be stable in the gap.", "Counting from the valence-band top, the study from r²SCAN's energies, in the same gap, has (+1/0) shallow, under 0.01 eV from the conduction-band bottom by a hydrogen-like model.", "At a charge of +1, it has 4 Th at 3.21 Å and 8 Se at 3.54 Å, where Se had 4 Th at 3.05 Å and 8 Se at 3.48 to 3.63 Å.", "In HSE06 some of the charge is in a band at a charge of 0, so that state is left out.", "Much of the conduction-band bottom lies on Th, whose 5f levels r²SCAN misplaces, so the defect's levels are less sure than usual. At a charge of −1 the extra electrons spread widely from each of the search's usual starting structures that settled in PBEsol, whose conduction band lies too low. So four distorted starting structures were relaxed again at a k-point where that band lies 0.17 eV higher. None gave a settled structure with those electrons localised in the gap. A DX centre isn't ruled out.", "These further numbers aren't settled. A state at a charge of 0 isn't counted, since some of the charge is in a band. If it is counted, then by HSE06's own states, at +1 and 0, (+1/0) lies 0.41 eV inside the conduction band. The energy of so spread an electron depends on the cell. At its one k-point, the perfect crystal's lowest empty level lies 0.65 eV above the conduction-band bottom, and the electron gains up to 0.09 eV by exchange with itself.", "The remaining notes are on the crystal's structure and ground state.", "At its size, the gap in r²SCAN is typically 20 to 40% too narrow, by our tests, and can be under half the real one."], "on_the_method": {"known_error": "Twenty donors' levels were 0.13 eV from measured ones on average, but the eight deeper than 0.1 eV were 0.3 off and the worst 1.2."}}, "run_times": {"this_property": ["Our DFT code, r²SCAN single point (28 atoms, 3×3×3 k-mesh): 20 s on 4 vCPUs (Intel Xeon).", "Our DFT code, r²SCAN single point (28 atoms, 72 k-points): 17 s on 16 vCPUs (AMD EPYC).", "Our DFT code, HSE06 single point with band energies (28 atoms, 24 k-points, bands at 4 k-points): 80 min on 32 vCPUs (Intel Xeon).", "Our DFT code, r²SCAN single point with band energies (28 atoms, 36 k-points, bands at 4 k-points): 14 s on 16 vCPUs (AMD EPYC).", "Our DFT code, r²SCAN DFPT Γ-point phonons, permittivity and Born charges with their ground state (28 atoms, 36 k-points, 800-point k-mesh for the field's response in a reduced basis): 44 min on 32 vCPUs (Intel Xeon).", "pydefect, finite-size charge corrections, 15 runs: 2 to 5 s each on 4 vCPUs, summing to 42 s.", "Its runs, timed or not, include those on the perfect crystal, and the semilocal search for the defect's structures."]}}